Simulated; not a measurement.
{"formula": "CuGeO3", "space_group": "Pmma", "property": "the electronic and static permittivities, Born charges and optical vibrations at Γ", "method": {"name": "the dielectric response, starting from the crystal as relaxed in HSE06+D3", "program": "our DFT code", "run_in": "HSE06+D3", "as_run": ["Our DFT code calculated the response to a field and the vibrations at Γ by perturbation theory in HSE06+D3, for the relaxed crystal, in its magnetic order. The force constants come from a coarser k-mesh than usual, on which soft polar vibrations come out too soft."], "by_quantity": ["birefringence: HSE06+D3, of the electrons alone, at long wavelengths; in size", "refractive index: HSE06+D3, of the electrons alone, at long wavelengths"], "in_general": "Perturbation theory gives the electronic permittivity and, except in most magnets, the Born charges. Where it can't take the ground state's functional, another stands in. Harmonic vibrations give the ions' part. Against measurements, r²SCAN's electronic permittivity was typically 5% off (HSE06's 2%), at worst 31% high or 66% low, and the top frequency 3%. Across 120 crystals, r²SCAN's static permittivity was typically 4% off below 20, and 21% above. Our DFT code gives the electrons' response and force constants. A repeat uses VASP. Our own scripts take slopes where runs give only forces or Berry phases, impose symmetry and sum rules, find the modes, and apply Gonze and Lee's formulas."}, "notes": ["Our DFT code calculated the response to a field and the vibrations at Γ by perturbation theory in HSE06+D3, for the relaxed crystal, in its magnetic order. The force constants come from a coarser k-mesh than usual, on which soft polar vibrations come out too soft."], "structure": {"cell": {"a": 8.363, "b": 2.937, "c": 4.795}, "sites": [["Cu", "2a", 0, 0, 0], ["Ge", "2f", 0.25, 0.5, 0.4291], ["O", "2e", 0.25, 0, 0.6357], ["O", "4j", 0.0812, 0.5, 0.2189]], "relaxed_in": "HSE06+D3", "starting_structure": "a measured one from the Crystallography Open Database"}, "values": {"electronic_permittivity": 3.43, "static_permittivity": 6.6, "refractive_index": 1.852, "birefringence": 0.152, "lowest_optical_vibration_at_Γ_in_cm⁻¹": 55, "highest_vibration_at_Γ_without_the_longitudinal_shift_in_cm⁻¹": 895, "highest_vibration_at_Γ_with_the_longitudinal_shift_in_cm⁻¹": 895}, "notes_on_the_results": {"notes": ["Electronic permittivity ε∞, with the ions held: 3.26 along a, 3.80 along b and 3.23 along c, with a mean of 3.43. Well below the gap and above the vibrations, the mean gives a refractive index of 1.852, and the birefringence is 0.152. Light that passes straight through the layers has indices of 1.805 and 1.949, which differ by 0.144.", "Born charges in e, as means over directions: Cu +1.96 (principal values +1.39, +2.06 and +2.45), Ge +3.36 (principal values +2.86, +3.59 and +3.62), O1 −1.86 (principal values −2.53, −1.64 and −1.40), O2 −1.73 (principal values −2.30, −1.77 and −1.12).", "Static permittivity, with the ions free and the cell held: 7.29 along a, 6.67 along b and 5.92 along c, with a mean of 6.63. For a field straight across the layers it is 5.92. Of the 3.20 that the ions add to the mean, 0.64 comes from the vibration at 533 cm⁻¹ (kinetic energy 73% O and 25% Cu), 0.58 from that at 212 cm⁻¹ (56% O and 41% Cu) and 0.49 from that at 325 cm⁻¹ (59% O and 40% Cu). The lowest vibration that adds 0.1 or more is at 132 cm⁻¹ (85% Cu), and adds 0.11. The polar vibrations' mean frequency, weighted by what each adds and taken over inverse squares, is 294 cm⁻¹. That leaves out those under 132 cm⁻¹, which together add only 0.03.", "Optical vibrations at Γ, without the longitudinal shift, run from 55 to 895 cm⁻¹, and number 27. The lowest one's kinetic energy is 63% Cu and 29% O, and the highest one's 86% O and 14% Ge. With the field that a long polar wave brings, the highest frequency in any direction is 895 cm⁻¹."]}, "run_times": {"this_calculation": ["Our DFT code, HSE06+D3 DFPT Γ-point phonons with their ground state (20 atoms, 18 k-points, spin-polarised): 75 min on 16 vCPUs (Intel Xeon).", "Our DFT code, HSE06 single point (20 atoms, 24 k-points, spin-polarised): 3.0 min on 16 vCPUs (AMD EPYC).", "Our DFT code, HSE06 DFPT permittivity and Born charges with their ground state, 2 runs (20 atoms, spin-polarised): 23 min (24 k-points) and 37 min (90 k-points) on 32 vCPUs (Intel Xeon).", "Together these used 53 vCPU-hours."]}}